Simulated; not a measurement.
{"formula": "SrNi4P3", "space_group": "P4/mmm", "property": "electric field gradients and quadrupole couplings", "method": {"name": "r²SCAN", "program": "our DFT code", "known_error": "In our tests on 74 crystals, 83 quadrupole couplings of various elements lay typically 10% from the measured ones, and within 25% four times in five, though small ones can be far off."}, "notes": ["The gradients are for atoms at rest. Vzz is the tensor's principal value of largest size. A coupling is the size of eQVzz/h, for the isotope's tabulated quadrupole moment Q (Stone, IAEA, INDC(NDS)-0833, 2021). A site's number counts its element's sites in the structure's order.", "The gradient at Ni is less sure than the known error says. In our repeats of gradients over 0.3 × 10²¹ V/m² that passed our other checks, our DFT code's and VASP's sizes differed by over a quarter at 17 of 48 sites of Ni and 12 of 44 of Ir, against 4% of all others."], "caution": "Some of these results are doubtful; see the notes after them.", "structure": {"cell": {"a": 3.734, "c": 8.586}, "sites": [["Sr", "1a", 0, 0, 0], ["Ni", "4i", 0, 0.5, 0.3487], ["P", "1b", 0, 0, 0.5], ["P", "2h", 0.5, 0.5, 0.2096]], "relaxed_in": "r²SCAN", "starting_structure": "a calculated one from the Alexandria database"}, "values": {"sites": {"Sr": {"Vzz_1e21_V_per_m2": -2.36, "asymmetry": 0.0, "isotope": "87Sr", "quadrupole_coupling_size_MHz": 17.4, "highest_NQR_line_MHz": 2.9}, "Ni": {"Vzz_1e21_V_per_m2": -1.53, "asymmetry": 0.17, "Vzz_axis": "at right angles to c", "isotope": "61Ni", "quadrupole_coupling_size_MHz": 6.01, "highest_NQR_line_MHz": 3.02}, "P1": {"Vzz_1e21_V_per_m2": 1.53, "asymmetry": 0.0}, "P2": {"Vzz_1e21_V_per_m2": -1.99, "asymmetry": 0.0}}}, "ground_state": {"method": "r²SCAN", "program": "our DFT code", "energy_above_hull_meV_per_atom": 38, "magnetic_order": "none"}, "notes_on_the_results": {"notes": ["By Löwdin's projections, Ni's d orbitals hold 8.86 electrons, and dxy + dx²−y² − (dxz + dyz)/2 − dz² is +0.02, with z along the axis of Vzz. These counts move charge from anions to cations, so they compare only between sites with like neighbours, and to about 0.03 electron. A positive imbalance makes Vzz more positive, but uneven p orbitals, which aren't counted, often outweigh it.", "At Sr, P1 and P2, a coarser mesh of k-points may change the gradient by up to a quarter, or by 0.04 × 10²¹ V/m² where it is small."]}, "run_times": {"this_property": ["Our DFT code, r²SCAN single point with electric field gradients (8 atoms, 3,388 k-points): 12 s on 16 vCPUs (AMD EPYC).", "Our DFT code, r²SCAN single point with electric field gradients (8 atoms, 1,440 k-points): 20 s on 4 vCPUs (AMD EPYC).", "Our DFT code, r²SCAN single point (8 atoms, 726 k-points): 21 s on 4 vCPUs (AMD EPYC).", "Together these used 5.9 vCPU-minutes."]}}